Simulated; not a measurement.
{"formula": "K2Ni12As7", "space_group": "P-6", "property": "Bader charges", "method": {"name": "r²SCAN, with Bader's analysis of the density", "program": "our DFT code", "known_error": "In our tests on over 100 crystals, our DFT code's and VASP's mean charges of an element differed by 0.01 e in the median, and by about 0.3 e at most, in perchlorates, where our DFT code's match a calculation with all the electrons."}, "notes": ["Sites are numbered by element in the order of the structure's list, and are given only where an element's atoms differ by 0.05 e or more.", "A Bader charge is not an oxidation state: in a salt it's usually smaller, and in an alloy it also counts how the atoms share the space.", "Our own script averages the atoms' charges, and gives any maximum of the density on a bond between two like atoms of a non-metal or metalloid to those atoms.", "Electrons between the atoms, as in an electride, count as an atom's unless the density has a maximum there."], "structure": {"cell": {"a": 9.474, "c": 3.797}, "sites": [["K", "1a", 0, 0, 0], ["K", "1d", "1/3", "2/3", 0.5], ["Ni", "3j", 0.1013, 0.3841, 0], ["Ni", "3j", 0.3919, 0.2079, 0], ["Ni", "3k", 0.0401, 0.7529, 0.5], ["Ni", "3k", 0.5566, 0.1291, 0.5], ["As", "1e", "2/3", "1/3", 0], ["As", "3j", 0.0668, 0.6211, 0], ["As", "3k", 0.2696, 0.0358, 0.5]], "relaxed_in": "r²SCAN", "starting_structure": "a measured one from the Crystallography Open Database"}, "values": {"mean_charges_e": {"K": 0.68, "Ni": 0.11, "As": -0.39}, "charges_of_unlike_sites_e": {"Ni1": 0.08, "Ni2": 0.07, "Ni3": 0.07, "Ni4": 0.24, "As1": -0.27, "As2": -0.4, "As3": -0.42}, "mean_basin_volumes_Å3": {"K": 15.0, "Ni": 12.0, "As": 17.3}}, "ground_state": {"method": "r²SCAN", "program": "our DFT code", "energy_above_hull_meV_per_atom": 94, "magnetic_order": "none"}, "run_times": {"this_property": ["Our DFT code, r²SCAN single point with Bader charges (21 atoms, 351 k-points): 57 s on 16 vCPUs (AMD EPYC)."]}}